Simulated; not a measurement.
{"step": "SiH4* + Cl* → SiH3* + HCl*", "covered_by": "Cl*, 7 in the cell, or 7.2 a nm²", "face": "CsCl-type RuSi(110)", "about": "Part of a network of reactions for the thermal atomic layer deposition of RuSi on itself. The slab was cut from the crystal at rev-vdW-DF2's lattice (a = 2.931 Å), and is 6.3 Å thick, with its lowest 50% of atoms held and Ru and Si outermost. In rev-vdW-DF2 it had the lowest surface energy of 8 endings of 5 low-index faces that aren't polar, each in its smallest cell, at chemical potentials midway between those of the film's equilibria with its two neighbouring solids. In rev-vdW-DF2's tests of this slab with Cl, CO and an adatom, a finer k-mesh than the energies' moved an energy of adsorption by up to 0.03 eV (1.5%), a wider cell (where the site was the same) by 0.02 eV (1.1%), and more held layers by 0.04 eV (2.2%), where the percentages are of those energies' mean size. The film is taken to be this form of the crystal, though it may grow in another, or be amorphous.", "method": "Plane-wave PAW DFT in our DFT code. rev-vdW-DF2 made the structures and vibrations, from starts that learned potentials proposed, and r²SCAN+rVV10, optB88-vdW and RPBE are single points on those structures. optB88-vdW is close kin to rev-vdW-DF2, so their agreement shows little. RPBE has no dispersion, so it binds large fragments too weakly, to the slab and to each other. A star marks what is adsorbed. Energies are electronic, with no zero-point energy unless they say so. PET-MAD ran with D3 dispersion. The slab is Ru32Si32, with its lowest 32 atoms held, in a cell of 0.97 nm² by 22.5 Å, with a dipole correction. Its k-mesh is 2×2 shifted for structures and 3×3 for energies, which are extrapolated from a Gaussian smearing of 0.2 eV. Each energy had a search for lower electronic states. rev-vdW-DF2's also tested for a magnet, and the other methods have spin only where it found one. In a bond or a structure the slab's atoms are marked (s) and the layer's (l), and z is from the slab's highest atom under the layer alone. Atoms count as bonded within 1.22 times the sum of their covalent radii plus 0.1 Å, and hollows of different stacking aren't told apart. Wavenumbers are with the slab held still, so by the reduced mass the stretch of a bond to one of its atoms is too low, by up to about half where that atom is much the lighter. The layer is held still too, so the stretch of a heavy atom's bond to one of its light atoms can be several times too low. The layer's copies are spectators, and whatever the equation names is added to them. Every structure has that same count, which stay whole on the slab but are arranged anew, and its energy is taken against the layer alone, as its own search arranged it, which needn't be the lowest way. What is added can squeeze the spectators into the rest of a small cell, which can cost more than on a wide face at this coverage. Only a metal atom that is added, bare or in a complex, may bond to spectators, and not if one of its ligands is their like. Any other bond to one counts as another species, and so as another step. Whether such a layer would form, or last at a process's temperature, isn't tested here. Each reactant and product is at its lowest found, in a cell of its own with the whole layer. But SiH4* was sought by landing the free molecule, so a lower form may lie behind a barrier. A path may pass through such a form, and the values still count from the given one.", "the_layer_alone_in_rev-vdW-DF2": {"copies_by_their_bonds": {"Cl to 1 Ru and 1 Si": 4, "Cl to 1 Ru": 1, "Cl to 2 Ru and 1 Si": 1, "Cl to 1 Si": 1}}, "search": "The learned potential PET-MAD began 18 scans and 40 guesses with the bonds half made, tried tops in 64 further arrangements of the spectators, and refined the lowest. DFT tried 2 of its lowest paths, and a lower one may exist. Moves between sites, of the spectators too, are taken to be faster than the step.", "known_errors": ["Against 15 barriers of small molecules on Ru, Rh, Ir and NiAl, derived from measurements (three are those of functionals that match molecular beams, one of them RPBE), the mean absolute error was 0.41 eV (46% of the mean size) in rev-vdW-DF2, 0.50 (55%) in r²SCAN+rVV10, 0.35 (39%) in optB88-vdW and 0.16 (18%) in RPBE. On average rev-vdW-DF2 put the 7 from the gas 0.56 eV (77%) too low, the 5 splittings on the surface 0.29 eV (31%) too low and the 3 recombinations 0.28 eV (22%) too high. In rev-vdW-DF2, 29 differences between them of over 0.2 eV (0.87 on average) were 58% off, and 86% had the right sign. So rev-vdW-DF2 missed our pass mark (0.2 eV and 25%, with differences under 50% off and 85% right in sign). RPBE met it. Trends between faces are barely tested. No measured case had a halogen, a precursor or a large ligand, or was on Mo or a silicide.", "That check is of clean faces. Among spectators only two values were checked, water's binding among O on Ru and CO's barrier to burning among O on Rh (with 0.44 of a layer, against the measured 0.5), and the mean absolute error was 0.18 eV (20% of the mean size) in rev-vdW-DF2, 0.33 (37%) in r²SCAN+rVV10, 0.18 (21%) in optB88-vdW and 0.27 (30%) in RPBE. These are too few for a pass.", "A lower arrangement may exist. A fragment that is no step's reactant has seldom had such a start.", "Of 161 random states and tops on covered faces, a search twice as long from another seed found one lower by over 0.1 eV for 29 (18%), by 1.12 eV at most, and only a higher one for 25. It found one for 1 of the 2 that had none.", "In 14 random cases with no spin in the narrower cells, VASP's r²SCAN+rVV10 gave the saddles' heights over their two ends within 0.008 eV of this program's on average (1.0% of their mean size), and 0.04 eV at worst."], "outcome": "The top is a saddle that was converged on DFT's forces, with a negative curvature along its mode. DFT relaxations from its two sides gave the structures before and after it. Those could stop at 0.05 eV/Å, so either may be a shelf and no true minimum.", "top_above_the_reactants_eV": {"clean": {"rev-vdW-DF2": 0.65, "r²SCAN+rVV10": 0.71, "optB88-vdW": 0.63, "RPBE": 0.58}}, "top_above_the_products_eV": {"covered": {"rev-vdW-DF2": 0.61, "r²SCAN+rVV10": 0.74, "optB88-vdW": 0.66, "RPBE": 1.01, "range": "0.40 eV, 53% of their mean size (0.13 eV without RPBE)"}, "clean": {"rev-vdW-DF2": -0.09, "r²SCAN+rVV10": -0.09, "optB88-vdW": -0.07, "RPBE": -0.04}}, "reaction_energy_eV": {"clean": {"rev-vdW-DF2": 0.74, "r²SCAN+rVV10": 0.8, "optB88-vdW": 0.69, "RPBE": 0.62}}, "rise_of_the_top_from_the_clean_face_eV": {"rev-vdW-DF2": 1.09, "r²SCAN+rVV10": 1.3, "optB88-vdW": 0.98, "RPBE": 1.75, "range": "0.77 eV, 60% of their mean size (0.32 eV without RPBE)", "signs": "agree"}, "rates": {"about": "By transition-state theory, at kT/h over the highest in free energy of the top and the two sides, with no tunnelling, diffusion or count of equivalent paths. Where two fragments meet, a constant is per site, and is to be multiplied by both coverages. The adsorbate's atoms vibrate harmonically on a rigid slab, with imaginary modes and those under 50 cm⁻¹ raised to that, which understates the entropy of what is loosely bound. They leave out the layer's own vibrations and the entropy of its arrangements.", "°C": [200, 300, 400]}, "in_rev-vdW-DF2": {"apart": {"SiH4*": "Si to 2 Ru; H to 1 Ru (×2)", "Cl*": "Cl to 2 Ru and 1 Si", "HCl*": "it lies clear of the slab", "SiH3*": "Si to 2 Ru and 1 Si; H to 1 Ru"}, "along_the_path": {"before": {"eV_against_the_top_on_the_structures_mesh": -0.39, "parting_Si1–H5_Å": 1.68, "forming_H5–Cl6_Å": 2.47, "bonded": "Si to 2 Ru; H to 1 Ru (×2); Cl to 1 Ru"}, "top": {"eV_against_the_top_on_the_structures_mesh": 0.0, "parting_Si1–H5_Å": 2.2, "forming_H5–Cl6_Å": 1.51, "bonded": "Si to 2 Ru; H to 1 Ru; Cl to 1 Ru"}, "after": {"eV_against_the_top_on_the_structures_mesh": -0.04, "parting_Si1–H5_Å": 2.52, "forming_H5–Cl6_Å": 1.33, "bonded": "Si to 2 Ru; H to 1 Ru; Cl to 1 Ru"}}, "at_the_top": {"bonds_to_the_slab_Å": {"Si1–Ru(s)": [2.42, 2.61], "H4–Ru(s)": [1.69], "Cl6–Ru(s)": [2.52]}, "own_bonds_Å": {"Si1–H2": 1.49, "Si1–H3": 1.49, "Si1–H4": 1.73, "H5–Cl6": 1.51}, "bader_charge_e": 0.11, "bader_charges_e": {"Si1": 1.87, "H2": -0.61, "H3": -0.61, "H4": -0.38, "H5": 0.18, "Cl6": -0.32}, "work_function_eV": {"the_layer_alone": 5.92, "with_it": 5.89}, "wavenumbers_cm-1": "456i 133 140 153 199 289 321 460 522 631 640 681 866 942 1076 1690 2168 2182", "to_the_nearest_spectators_Å": ["Cl6–Cl(l) 3.25", "Cl6–Cl(l) 3.46", "Cl6–Cl(l) 3.46"], "structure_Å": "Si1 0.00 0.00 1.44; H2 -1.01 0.66 2.31; H3 0.96 -0.73 2.32; H4 -0.98 -1.39 1.13; H5 1.27 1.79 1.22; Cl6 2.06 2.91 1.86; Ru(s) 0.70 0.98 -0.66; Ru(s) -0.97 -1.37 -0.57; Ru(s) 2.39 3.38 -0.59; Cl(l) 3.94 5.56 1.81; Cl(l) 0.48 5.97 1.53; Cl(l) 5.47 2.44 1.53"}}, "notes": ["HCl* is bound differently on the clean face (Cl to 1 Ru), so the two faces' values are of unlike states.", "The clean face's top is no saddle.", "Where a top lies below the reactants or the products, the barrier is only the rise to the higher of those."], "doubts": ["Some of these results are doubtful; see the notes after them."], "notes_on_the_results": {"doubts": ["SiH4*, with the layer, moves an atom of the slab by about 0.83 Å, so it doesn't simply lie on the face as that was cut.", "In rev-vdW-DF2 1 of 2 starts of SiH4* on the clean face didn't stay as they were. The lowest of those became SiH3* + H*, 0.78 eV above the given state, which may be short-lived.", "On PET-MAD 7 of 32 starts of SiH4* on the clean face broke up, so it may split as it lands. Its state is only the lowest that stayed whole.", "In rev-vdW-DF2 2 of 5 starts of HCl* didn't stay as they were. The lowest of those bonded to a spectator, or changed or pushed off one, 0.06 eV below the given state, which may be short-lived.", "The top, with the layer, moves an atom of the slab by about 0.77 Å, so it doesn't simply lie on the face as that was cut."]}, "run_times": ["a search for a fragment's layers with the learned potential PET-MAD (80 atoms): 1,948 s on 16 vCPUs (AMD EPYC).", "anneals by molecular dynamics, and relaxations with a learned potential, and not DFT (71 atoms): 162 s on one shared H100.", "relaxations with a learned potential, and not DFT (71 atoms): 2 s on one shared H100.", "rev-vdW-DF2 relaxation of a slab in our DFT code, 5 runs (71 atoms): 51 to 118 s each on 16 vCPUs (AMD EPYC, Intel Xeon).", "rev-vdW-DF2 single point on a slab in our DFT code, with a search for lower electronic states, 3 runs (71 to 77 atoms): 15 to 210 s each on 16 vCPUs (AMD EPYC).", "a search for a fragment's poses with the learned potential PET-MAD (69 atoms): 266 s on 16 vCPUs (AMD EPYC).", "a search for a step's saddles with the learned potential PET-MAD, 2 runs (70 to 77 atoms): 648 to 1,036 s each on 16 vCPUs (AMD EPYC).", "a search for a fragment's poses among spectators with the learned potential PET-MAD (76 atoms): 558 s on 16 vCPUs (Intel Xeon).", "rev-vdW-DF2 search for a saddle and its ends in our DFT code, with the learned potential PET-MAD choosing the steps (77 atoms): 359 s on 16 vCPUs (AMD EPYC).", "r²SCAN+rVV10 single point on a slab in our DFT code, with a search for lower electronic states, 2 runs (71 to 77 atoms): 84 to 106 s each on 16 vCPUs (AMD EPYC).", "optB88-vdW single point on a slab in our DFT code, with a search for lower electronic states, 2 runs (71 to 77 atoms): 42 to 77 s each on 16 vCPUs (AMD EPYC, Intel Xeon).", "RPBE single point on a slab in our DFT code, with a search for lower electronic states, 2 runs (71 to 77 atoms): 24 to 32 s each on 16 vCPUs (AMD EPYC).", "rev-vdW-DF2 force constants of an adsorbate by finite differences in our DFT code (77 atoms): 418 s on 16 vCPUs (AMD EPYC)."]}